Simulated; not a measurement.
{"formula": "LiAgRhF5", "space_group": "C2/c", "property": "relaxed structure and formation energy", "method": {"name": "r²SCAN", "program": "dft", "known_error": "On oxides and halides in our tests, it missed measured formation enthalpies by 0.07 eV per atom and volumes by 1% on average. Its competing phases and elements may have used any of our builds. Put on one zero, their energies agreed within 0.13 meV per atom in nine of ten, but about one magnetic run in fifty ended in another state."}, "notes": ["A learned potential took the relaxation's first steps, and DFT finished it. No distortion of lower symmetry was looked for, except any that an order of spins or orbitals brings, so the crystal may be unstable against one.", "The hull is built from a list of measured and predicted phases of these elements, in the same method. Most of those were relaxed by a learned potential and then loosely by DFT, which in a few left the potential's cell as it was.", "In our tests the cohesive energies of 22 transition metals missed by 0.4 eV per atom on average, and a compound carries its elements' errors in proportion.", "A label such as F1 counts that element's sites, in the structure's order.", "The formation energy is relative to bcc Li, fcc Ag, fcc Rh and F₂ molecules.", "Our list of phases has no other structure of this formula, so none was compared.", "r²SCAN puts Cu's and Ag's filled d levels too high, so such a compound's gap is typically 1 to 2 eV too narrow, and can close."], "values": {"formation_energy_eV_per_atom": -2.011, "energy_above_hull_meV_per_atom": 10, "cohesive_energy_eV_per_atom": 3.8, "band_gap_eV": 1.74, "gap_is_direct": false, "least_direct_gap_eV": 1.76, "density_g_per_cm3": 5.0, "volume_Å3_per_atom": 12.97, "magnetic_order": "none", "dimensions_of_bonding": 3, "is_polar": false, "nearest_neighbours_Å": {"Li–F": 1.85, "Rh–F": 1.98, "Ag–F": 2.4}, "neighbours": {"Li": "4 F (2 at 1.85 and 2 at 1.87 Å) [LiF₄ tetrahedron, angles 103 to 117°]", "Ag": "7 F (5 at 2.40 to 2.48 and 2 at 2.88 Å) [2 more F at 3.12 Å]", "Rh": "6 F at 1.98 Å [RhF₆ octahedron, angles 83 to 97°]", "F1": "2 Rh at 1.98 Å (131° apart) and 1 Ag at 2.45 Å", "F2": "1 Li at 1.85 Å, 1 Rh at 1.98 Å and 2 Ag at 2.40 and 2.88 Å", "F3": "1 Li at 1.87 Å, 1 Rh at 1.98 Å and 1 Ag at 2.48 Å"}, "shortest_distances_of_other_pairs_Å": {"Li–Ag": 3.15, "Li–Rh": 3.43, "Ag–Rh": 3.43, "Rh–Rh": 3.61}, "lowest_mixture_of_other_formulas": [{"formula": "LiAg2RhF6", "space_group": "P2_1/c", "share_of_atoms": 0.625, "formation_energy_eV_per_atom": -1.865, "structure_is_by_analogy": true}, {"formula": "LiRhF4", "space_group": "I4_1/a", "share_of_atoms": 0.375, "formation_energy_eV_per_atom": -2.281, "structure_is_by_analogy": true}], "energy_above_that_mixture_meV_per_atom": 10}, "structure": {"cell": {"a": 6.61, "b": 9.335, "c": 7.224, "beta": 111.4}, "sites": [["Li", "4e", 0, 0.3125, 0.25], ["Ag", "4e", 0, 0.65, 0.25], ["Rh", "4a", 0, 0, 0], ["F", "4e", 0, 0.9125, 0.25], ["F", "8f", 0.1146, 0.1894, 0.1139], ["F", "8f", 0.1954, 0.4367, 0.4327]], "relaxed_in": "r²SCAN", "before_relaxation": {"source": "a calculated one from the Alexandria database", "space_group": "C2/c", "cell": {"a": 6.806, "b": 9.538, "c": 7.396, "beta": 112.24}, "sites": [["Li", "4e", 0, 0.3108, 0.25], ["Ag", "4e", 0, 0.6518, 0.25], ["Rh", "4a", 0, 0, 0], ["F", "4e", 0, 0.9157, 0.25], ["F", "8f", 0.1156, 0.1884, 0.1144], ["F", "8f", 0.1969, 0.4387, 0.426]]}}, "notes_on_the_results": {"notes": ["Through its 4 F, Li shares an edge with 1 Ag, and corners with 4 Ag and 4 Rh. Through its 7 F, Ag shares edges with 1 Li, 2 Ag and 4 Rh, and corners with 4 Li. Through its 6 F, Rh shares edges with 4 Ag, and corners with 4 Li and 2 Rh (Rh–F–Rh 131°).", "No moments survive from a start with parallel spins.", "The band gap is indirect, from a point near k = (0.57, 0, 0) to the zone-boundary point k = (0, 1, 0). The least direct gap lies at a point near k = (0.24, 1, 0). Here k is in the reciprocal axes of the conventional cell."]}, "run_times": {"relaxation_and_ground_state": ["The learned potential PET-MAD, first guess at the structure, which DFT may not use (16 atoms): 23 s on 4 vCPUs (AMD EPYC).", "r²SCAN single point (16 atoms, 48 k-points, spin-polarised): 23 s on 4 vCPUs (Intel Xeon).", "r²SCAN single point (16 atoms, 192 k-points): 8 s on 16 vCPUs (Intel Xeon).", "r²SCAN relaxation (16 atoms, 48 k-points, 6 steps): 14 s on 16 vCPUs (Intel Xeon).", "r²SCAN single point with band energies (16 atoms, 48 k-points, bands at 119 k-points): 16 s on 16 vCPUs (Intel Xeon).", "r²SCAN single point with band energies (16 atoms, 48 k-points, bands at 45 k-points): 28 s on 4 vCPUs (Intel Xeon).", "Together these used 15 vCPU-minutes."]}}